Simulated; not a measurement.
{"formula": "Mn3I7Br", "space_group": "P3m1", "property": "Bader charges", "method": {"name": "r²SCAN+U+rVV10 (U = 1.7 eV on Mn), with Bader's analysis of the density", "program": "our DFT code", "known_error": "In our tests on over 100 crystals, our DFT code's and VASP's mean charges of an element differed by 0.01 e in the median, and by about 0.3 e at most, in perchlorates, where our DFT code's match a calculation with all the electrons."}, "notes": ["Sites are numbered by element in the order of the structure's list, and are given only where an element's atoms differ by 0.05 e or more.", "A Bader charge is not an oxidation state: in a salt it's usually smaller, and in an alloy it also counts how the atoms share the space.", "Our own script averages the atoms' charges, and gives any maximum of the density on a bond between two like atoms of a non-metal or metalloid to those atoms.", "Electrons between the atoms, as in an electride, count as an atom's unless the density has a maximum there.", "The values leave out spin–orbit coupling.", "The remaining notes are on the crystal's structure and ground state.", "r²SCAN+U+rVV10 can choose the wrong magnetic order, or give one to a crystal that really has none."], "caution": "The crystal's structure or ground state is in some doubt; see the notes after the results.", "structure": {"cell": {"a": 7.985, "c": 6.646}, "sites": [["Mn", "3d", 0.1693, 0.8307, 0], ["I", "1a", 0, 0, 0.2587], ["I", "3d", 0.4985, 0.5015, 0.2525], ["I", "3d", 0.8328, 0.1672, 0.7583], ["Br", "1b", "1/3", "2/3", 0.7755]], "relaxed_in": "r²SCAN+U+rVV10 (U = 1.7 eV on Mn)", "starting_structure": "a calculated one from the Alexandria database"}, "values": {"mean_charges_e": {"Mn": 1.23, "I": -0.43, "Br": -0.67}, "charges_of_unlike_sites_e": {"I1": -0.52, "I2": -0.41, "I3": -0.42}, "mean_basin_volumes_Å3": {"Mn": 12.7, "I": 42.1, "Br": 34.0}}, "ground_state": {"method": "r²SCAN+U+rVV10", "program": "our DFT code", "energy_above_hull_meV_per_atom": 96, "magnetic_order": "ferromagnetic"}, "notes_on_the_results": {"notes": ["The remaining notes are on the crystal's structure and ground state.", "The crystal comes out as a metal with its U, which suits insulators: a U favours moments, and an order of charges or orbitals that would open a gap can be missed."]}, "run_times": {"this_property": ["Our DFT code, r²SCAN+U+rVV10 single point with Bader charges (11 atoms, 384 k-points, spin-polarised): 64 s on 16 vCPUs (AMD EPYC)."]}}